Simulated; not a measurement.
{"formula": "Mg2CrV3O8", "space_group": "R-3", "property": "band gap and magnetic moments under pressure", "method": {"name": "r²SCAN+U (U = 1 eV on Cr and 1 eV on V), from cells of slightly less and more volume with the shape and atoms relaxed, at 0 K", "program": "dft", "known_error": "In our tests of r²SCAN on nine mostly stiff crystals without moments, the gap's dE/d ln V was on average 1.0 eV from the measured one and its dE/dP 7 meV per GPa, though a soft crystal's error per GPa can be many times that, and those tests say nothing of a magnet's slopes."}, "notes": ["The remaining notes are on the crystal's structure and ground state.", "In our tests on oxides, the gap in r²SCAN with a U missed measured ones by 0.5 eV on average, and was about as often too wide as too narrow.", "r²SCAN+U can choose the wrong magnetic order, or give one to a crystal that really has none.", "With a U, an order of the d orbitals can distort a crystal far more than it really does."], "values": {"gap_slope_with_pressure_meV_per_GPa": -8.7, "gap_slope_with_log_volume_eV": 1.57, "least_direct_gap_slope_with_log_volume_eV": 1.16, "log_moment_slope_with_log_volume": 0.2, "hydrostatic_bulk_modulus_GPa": 180}, "structure": {"cell": {"a": 5.946, "c": 14.558}, "sites": [["Mg", "6c", 0, 0, 0.3745], ["Cr", "3a", 0, 0, 0], ["V", "9d", 0.5, 0, 0.5], ["O", "6c", 0, 0, 0.2388], ["O", "18f", 0.0274, 0.5053, 0.7516]], "relaxed_in": "r²SCAN+U (U = 1 eV on Cr and 1 eV on V)", "starting_structure": "a guess, made by putting other elements into another crystal's structure, and relaxing or resizing it with learned potentials"}, "ground_state": {"method": "r²SCAN+U", "program": "dft", "energy_above_hull_meV_per_atom": 2, "band_gap_eV": 1.22, "magnetic_order": "ferrimagnetic"}, "notes_on_the_results": {"notes": ["With 2% less and more volume (steps of 0.02 in ln V), and the shape and atoms relaxed, in the same magnetic order, the pressure changes by +3.75 and −3.44 GPa, which is a bulk modulus of 180 GPa. Each 1% of volume changes a by 0.33% and c by 0.34%.", "The r²SCAN+U gap changes by −32 meV when squeezed and by +31 meV when stretched, so dE/d ln V is 1.57 eV and dE/dP is −8.7 meV per GPa.", "The least direct gap changes by −24 meV when squeezed and by +23 meV when stretched, so its dE/d ln V is 1.16 eV and its dE/dP is −6.5 meV per GPa.", "The integral of the spin density's size, which is 0.65 μB per atom, changes by −0.40% when squeezed and by +0.40% when stretched, so d ln m/d ln V is 0.20. The net moment doesn't change.", "The remaining notes are on the crystal's structure and ground state.", "The crystal's structure is within 0.1 Å of space group R-3m.", "The crystal's relaxation began in space group R-3m with 14 atoms in the primitive cell, and didn't keep that symmetry."]}, "run_times": {"this_property": ["r²SCAN+U relaxation in a fixed cell, 5 runs (14 atoms, 7×7×7 k-mesh, spin-polarised): from 13 s (1 step) to 39 s (5 steps) on 16 vCPUs (AMD EPYC), summing to 2.1 min.", "r²SCAN+U single point with band energies, 3 runs (14 atoms, 7×7×7 k-mesh, bands at 48 k-points, spin-polarised): 12 to 15 s each on 16 vCPUs (AMD EPYC), summing to 39 s.", "Together these used 43 vCPU-minutes."]}}